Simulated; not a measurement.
{"formula": "Mg3Pd6Al", "space_group": "P2_1/m", "property": "plasma frequency and Fermi velocity", "method": {"name": "r²SCAN", "program": "The DFT code and BoltzTraP2 26.3.1", "known_error": "In our tests on 28 metals, its plasma frequencies missed the measured ones by 13% in the median and were mostly too high, most of all in the magnets Fe and FeSn, at 1.7 and 2.6 times the measured."}, "notes": ["BoltzTraP2 interpolated the bands from 3872 irreducible k-points. The sums over the Fermi surface are at 300 K, without spin–orbit coupling. The plasma frequency is Drude's, unscreened. All electrons are taken to have one mean free path λ, which isn't calculated. Correlations that make electrons heavier are left out."], "structure": {"cell": {"a": 7.492, "b": 4.497, "c": 9.556, "beta": 109.45}, "sites": [["Mg", "2e", 0.0334, 0.25, 0.3853], ["Mg", "2e", 0.2799, 0.25, 0.9889], ["Mg", "2e", 0.8668, 0.25, 0.7905], ["Pd", "2e", 0.167, 0.25, 0.6803], ["Pd", "2e", 0.3539, 0.25, 0.3083], ["Pd", "2e", 0.5667, 0.25, 0.8682], ["Pd", "2e", 0.6502, 0.25, 0.1813], ["Pd", "2e", 0.7385, 0.25, 0.495], ["Pd", "2e", 0.9589, 0.25, 0.0844], ["Al", "2e", 0.4534, 0.25, 0.592]], "relaxed_in": "r²SCAN", "starting_structure": "a calculated one from the Alexandria database"}, "values": {"plasma_frequency_eV": 4.61, "rms_fermi_velocity_1e5_m_per_s": 6.26, "resistivity_times_mean_free_path_1e-16_ohm_m2": 15.4, "lowest_plasma_frequency_eV": 3.51, "highest_plasma_frequency_eV": 5.47, "resistivity_times_mean_free_path_along_best_axis_1e-16_ohm_m2": 11.1, "resistivity_times_mean_free_path_along_worst_axis_1e-16_ohm_m2": 26.0}, "ground_state": {"method": "r²SCAN", "program": "dft", "energy_above_hull_meV_per_atom": 58, "magnetic_order": "none"}, "notes_on_the_results": {"notes": ["The plasma frequency is 5.47 eV along b, 4.64 at 7° from [10−1] and 3.51 at 21° from [101], with a root mean square of 4.61. On their own k-mesh, these sums have 0.32 states per eV and atom at the Fermi level.", "The resistivity times λ is 11.1 × 10⁻¹⁶ Ω m² along b, 15.1 at 5° from [10−1] and 26.0 at 20° from [101], with a harmonic mean of 15.4."]}, "run_times": {"this_property": ["r²SCAN single point with band energies, 17 runs (20 atoms, 144 k-points): from 38 s (bands at 77 k-points) to 1.8 min (bands at 553 k-points) on 16 vCPUs (Intel Xeon), summing to 19 min.", "BoltzTraP2, band interpolation and Boltzmann transport, 4 runs (20 atoms, 8 bands): from 6 s (77 irreducible k-points) to 17 s (1,376 irreducible k-points) on 4 vCPUs (AMD EPYC), summing to 36 s.", "BoltzTraP2, band interpolation and Boltzmann transport (20 atoms, 8 bands, 3,872 irreducible k-points): 34 s on 32 vCPUs (AMD EPYC).", "Together these used 5.4 vCPU-hours."]}}